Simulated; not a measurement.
{"formula": "MnTe2", "space_group": "Pa-3", "property": "relaxed structure and ground state", "method": {"name": "r²SCAN+D4", "program": "dft", "in_general": "The crystal is relaxed with density functional theory in a plane-wave PAW code, using r²SCAN+D4, with spin. That is r²SCAN, a meta-GGA functional, with the D4 correction for dispersion forces. DFT starts from a learned potential's guess (PET-MAD or PET-OMat) where that lies near the starting structure, and from the starting structure too where the guess goes far. A few collinear magnetic orders are tried wherever a moment survives, and the relaxation keeps the starting symmetry unless such an order lowers it. All this is at 0 K, for perfectly ordered crystals, without zero-point energy, spin–orbit coupling or a Hubbard U. D4 adds an attraction between pairs of atoms, whose strength goes by their elements, their numbers of neighbours and their estimated charges, and a term for triples. For many elements the pairs' strength can change abruptly with the number of neighbours, which put steps of up to 40 meV per atom in the energies of their measured crystals as we scaled the cells. Such steps turned up with Be, Na, Mg, K, Ca, Cr, Mn, Fe, Co, Ni, Rb, Sr, Tc, Ru, Pd, In, Sn, Cs, Ba, Eu, Re, Os, Tl and Pb, though seldom with some of them. Smaller ones, of up to about 7 meV per atom, also turned up with some of the other elements, most often Mo and W.", "caveats": ["In our tests, without D4, r²SCAN made most magnetic metals' net moments too large, a few by over half. A weak moment can be several times too large, and even a large one may not be real.", "The ground state's runs didn't search the filling of the open d or f shell, so a state of lower energy, perhaps with a gap, may have been missed."]}, "notes": ["In our tests, without D4, r²SCAN made most magnetic metals' net moments too large, a few by over half. A weak moment can be several times too large, and even a large one may not be real.", "The dispersion term of r²SCAN+D4 can change abruptly with an atom's number of neighbours. As we scaled measured crystals' cells, this put steps of up to 36 meV per atom in the energies of some with Mn. We didn't check this crystal or its elements' references for such a step. One could make its cell and energy wrong."], "caution": "Some of these results are doubtful; see the notes after them.", "structure": {"cell": {"a": 6.908}, "sites": [["Mn", "4a", 0, 0, 0], ["Te", "8c", 0.384, 0.384, 0.384]], "relaxed_in": "r²SCAN+D4", "starting_structure": "a measured one from the Crystallography Open Database", "before_relaxation": {"space_group": "Pa-3", "cell": {"a": 6.943}, "sites": [["Mn", "4a", 0, 0, 0], ["Te", "8c", 0.386, 0.386, 0.386]]}}, "values": {"volume_Å3_per_atom": 27.47, "density_g_per_cm3": 6.25, "formation_energy_eV_per_atom": -0.426, "band_gap_eV": 0.0, "magnetic_order": "antiferromagnetic", "net_spin_moment_μB_per_formula_unit": 0.0, "largest_atomic_spin_moment_μB": 4.37}, "measured": ["Measured at an unlisted temperature: a = 6.943 Å (Elliott, Journal of the American Chemical Society, 1937; COD 1011352). Cells that old were often given in kX units, and so may be 0.2% too short. The relaxed volume is 1.5% smaller. In the measured cell, the relaxed fractional coordinates put every atom within 0.03 Å of its measured place."], "notes_on_the_results": {"notes": ["Relaxed MnTe₂: space group Pa-3, 12 atoms in the primitive cell, 27.47 Å³ per atom, 6.25 g/cm³", "Neighbours: Mn has 6 Te at 2.88 Å [MnTe₆ octahedron, angles 86 to 94°]. Te has 1 Te at 2.77 Å and 3 Mn at 2.88 Å.", "DFT ends in this structure both from the starting structure and from a learned potential's guess.", "Formation energy: −0.426 eV per atom, from antiferromagnetic δ-Mn (space group Im-3m, not its usual form) and trigonal Te (space group P3_121).", "Magnetism: antiferromagnetic, with no net moment. Spins are opposed in 2/3 of the Mn–Mn pairs at 4.88 Å and in none at 6.91 Å. The spins form alternating (100) layers, 3.5 Å apart. The moments within atomic spheres, whose radii are about 0.4 of each atom's shortest bond and so grow with it, are Mn ±4.37 μB.", "This is the lowest state found from seven collinear starts. On the structure relaxed from parallel spins, rougher runs with fewer k-points give the states these energies in meV per Mn, by the share of Mn–Mn pairs that are opposed: 2/3 at 4.92 Å and 1/3 at 6.96 Å, −99; this order (2/3 at 4.92 Å and none at 6.96 Å), −99; half at 4.92 Å and 2/3 at 6.96 Å, −78; half at 4.92 Å and all at 6.96 Å, −77; parallel, 0. With each relaxed and with the full k-points, this state lies 107 meV per Mn below parallel spins. The order that is lowest in the list has no final run to set against this one, so the pattern of the opposed spins is in doubt. The list leaves out further states, from −74 up.", "This order strains the crystal by up to 0.3%, which is averaged out in the structure above. Before that averaging, Mn has 6 Te (2 at 2.87 and 4 at 2.89 Å).", "Band gap (r²SCAN+D4): none, as the valence and conduction bands overlap, by at least 0.13 eV. The density of states at the Fermi level, averaged over about 0.1 eV, is 0.04 per eV per atom."], "on_the_method": {"caveats": ["The order that is lowest in the list has no final run to set against this one, so the pattern of the opposed spins is in doubt."]}}, "run_times": {"this_calculation": ["r²SCAN+D4 single point, 5 runs (12 atoms, spin-polarised): from 9 s (108 k-points, light settings) to 36 s (128 k-points, light settings) on 4 vCPUs (AMD EPYC), summing to 1.9 min.", "r²SCAN+D4 single point, 11 runs (spin-polarised): from 6 s (12 atoms, 5×5×5 k-mesh, light settings) to 20 s (24 atoms, 54 k-points, light settings) on 16 vCPUs (AMD EPYC), summing to 2.2 min.", "r²SCAN+D4 relaxation, 4 runs (12 atoms, spin-polarised): from 6 s (54 k-points, 4 steps) to 31 s (108 k-points, 4 steps) on 16 vCPUs, summing to 81 s.", "r²SCAN+D4 single point with band energies, 2 runs (12 atoms, 250 k-points, spin-polarised): 24 s (bands at 38 k-points) and 34 s (bands at 226 k-points) on 16 vCPUs (AMD EPYC).", "Together these used 80 vCPU-minutes."]}}